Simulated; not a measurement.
{"fragment": "NH3", "formula": "H3N", "covered_by": "acac*, 3 in the cell, or 1.6 a nm²", "abbreviations": {"acac": "acetylacetonate, C5H7O2"}, "face": "Ir(211)", "about": "Part of a network of reactions for the thermal atomic layer deposition of Ir on itself. The slab was cut from the crystal at rev-vdW-DF2's lattice (a = 3.859 Å), and is 8.5 Å thick, with its lowest 50% of atoms held. It has (111) terraces three atoms wide, between (100) steps. In rev-vdW-DF2's tests of this slab with Cl, CO and an adatom, a finer k-mesh than the energies' moved an energy of adsorption by up to 0.008 eV (0.4%), a wider cell (where the site was the same) by 0.009 eV (0.5%), and more held layers by 0.02 eV (1.2%), where the percentages are of those energies' mean size.", "method": "Plane-wave PAW DFT in our DFT code. rev-vdW-DF2 made the structures and vibrations, from starts that learned potentials proposed, and r²SCAN+rVV10, optB88-vdW and RPBE are single points on those structures. optB88-vdW is close kin to rev-vdW-DF2, so their agreement shows little. RPBE has no dispersion, so it binds large fragments too weakly, to the slab and to each other. A star marks what is adsorbed. Energies are electronic, with no zero-point energy unless they say so. PET-MAD ran with D3 dispersion. The slab is Ir120, with its lowest 60 atoms held, in a cell of 1.82 nm² by 27.5 Å, with a dipole correction. Its k-mesh is 2×2 shifted for structures and 2×2 shifted for energies, which are extrapolated from a Gaussian smearing of 0.2 eV. Each energy had a search for lower electronic states. rev-vdW-DF2's also tested for a magnet, and the other methods have spin only where it found one. In a bond or a structure the slab's atoms are marked (s) and the layer's (l), and z is from the slab's highest atom under the layer alone. Atoms count as bonded within 1.22 times the sum of their covalent radii plus 0.1 Å, and hollows of different stacking aren't told apart. Wavenumbers are with the slab held still, so by the reduced mass the stretch of a bond to one of its atoms is too low, by up to about half where that atom is much the lighter. The layer is held still too, so the stretch of a heavy atom's bond to one of its light atoms can be several times too low. The layer's copies are spectators, and whatever the equation names is added to them. Every structure has that same count, which stay whole on the slab but are arranged anew, and its energy is taken against the layer alone, as its own search arranged it, which needn't be the lowest way. What is added can squeeze the spectators into the rest of a small cell, which can cost more than on a wide face at this coverage. Only a metal atom that is added, bare or in a complex, may bond to spectators, and not if one of its ligands is their like. Any other bond to one counts as another species, and so as another step. Whether such a layer would form, or last at a process's temperature, isn't tested here.", "the_layer_alone_in_rev-vdW-DF2": {"copies_by_their_bonds": {"C to 1 Ir (×2); O to 1 Ir (×2)": 2, "C to 1 Ir (×3); O to 1 Ir (×2)": 1}}, "known_errors": ["Against 9 binding energies of H, O and small molecules on Ru, Rh and Ir, derived from measurements, the mean absolute error was 0.33 eV (29% of the mean size) in rev-vdW-DF2, 0.49 (43%) in r²SCAN+rVV10, 0.33 (29%) in optB88-vdW and 0.29 (25%) in RPBE. In rev-vdW-DF2, all of them were too strong. RPBE's error is mostly that of NH₃ and two alkanes, which it binds too weakly or not at all. In rev-vdW-DF2, 7 differences between them of over 0.2 eV (0.61 on average) were 25% off, and 100% had the right sign. So rev-vdW-DF2 missed our pass mark (0.2 eV and 25%, with differences under 50% off and 85% right in sign). Trends between faces are barely tested. No measured case had a halogen, a precursor or a large ligand, or was on Mo or a compound.", "That check is of clean faces. Among spectators only two values were checked, water's binding among O on Ru and CO's barrier to burning among O on Rh (with 0.44 of a layer, against the measured 0.5), and the mean absolute error was 0.18 eV (20% of the mean size) in rev-vdW-DF2, 0.33 (37%) in r²SCAN+rVV10, 0.18 (21%) in optB88-vdW and 0.27 (30%) in RPBE. These are too few for a pass.", "A lower arrangement may exist. A fragment that is no step's reactant has seldom had such a start.", "Of 161 random states and tops on covered faces, a search twice as long from another seed found one lower by over 0.1 eV for 29 (18%), by 1.12 eV at most, and only a higher one for 25. It found one for 1 of the 2 that had none.", "In 14 random cases with no spin in the narrower cells, VASP's r²SCAN+rVV10 gave the saddles' heights over their two ends within 0.008 eV of this program's on average (1.0% of their mean size), and 0.04 eV at worst."], "search": "The learned potential PET-MAD relaxed 66 starts, and then 48 changes to the lowest. Another learned potential relaxed the lowest again. DFT relaxed 4 of the proposed structures.", "reaction": "NH3(g) → NH3*", "its_energy_eV": {"covered": {"rev-vdW-DF2": -1.46, "r²SCAN+rVV10": -1.62, "optB88-vdW": -1.45, "RPBE": -0.86, "range": "0.76 eV, 56% of their mean size (0.17 eV without RPBE)", "signs": "agree"}, "clean": {"rev-vdW-DF2": -1.46, "r²SCAN+rVV10": -1.63, "optB88-vdW": -1.43, "RPBE": -0.95}}, "rise_from_the_clean_face_eV": {"rev-vdW-DF2": 0.01, "r²SCAN+rVV10": 0.01, "optB88-vdW": -0.02, "RPBE": 0.09, "range": "0.11 eV, of values near zero (0.03 eV without RPBE)", "signs": "too near zero to tell"}, "in_rev-vdW-DF2": {"bonded": "N to 1 Ir", "bonded_on_the_clean_face": "N to 1 Ir", "bonds_to_the_slab_Å": {"N1–Ir(s)": [2.15]}, "own_bonds_Å": {"N1–H2": 1.02, "N1–H3": 1.03, "N1–H4": 1.03}, "bader_charge_e": 0.23, "bader_charges_e": {"N1": -1.0, "H2": 0.39, "H3": 0.41, "H4": 0.43}, "work_function_eV": {"the_layer_alone": 3.97, "with_it": 3.67}, "wavenumbers_cm-1": "101 135 164 395 700 709 1208 1568 1596 3258 3368 3441", "to_the_nearest_spectators_Å": ["H4–O(l) 2.18", "H3–O(l) 2.36", "H2–H(l) 5.15"], "structure_Å": "N1 0.00 0.00 1.83; H2 0.15 -0.84 2.40; H3 -0.54 0.69 2.35; H4 0.92 0.43 1.61; Ir(s) -0.96 -0.49 -0.03; O(l) 2.63 1.75 1.39; O(l) -1.08 2.93 1.82; H(l) 4.25 -3.53 3.95"}, "notes": ["Some of the clean face's values are from a cell of another width."], "run_times": ["a search for a fragment's layers with the learned potential PET-MAD (260 atoms): 10,130 s on 16 vCPUs (AMD EPYC).", "anneals by molecular dynamics, and relaxations with a learned potential, and not DFT (162 atoms): 131 s on one shared H100.", "relaxations with a learned potential, and not DFT, 2 runs (162 to 166 atoms): 2 s each on one shared H100.", "rev-vdW-DF2 relaxation of a slab in our DFT code, 9 runs (162 to 166 atoms): 678 to 2,407 s each on 16 vCPUs (AMD EPYC, Intel Xeon).", "rev-vdW-DF2 single point on a slab in our DFT code, with a search for lower electronic states, 6 runs (162 to 166 atoms): 170 to 1,807 s each on 16 vCPUs (AMD EPYC, Intel Xeon).", "a search for a fragment's poses with the learned potential PET-MAD (124 atoms): 221 s on 16 vCPUs (Intel Xeon).", "a search for a fragment's poses among spectators with the learned potential PET-MAD (166 atoms): 1,601 s on 16 vCPUs (Intel Xeon).", "r²SCAN+rVV10 single point on a slab in our DFT code, with a search for lower electronic states, 3 runs (162 to 166 atoms): 298 to 373 s each on 16 vCPUs (AMD EPYC).", "optB88-vdW single point on a slab in our DFT code, with a search for lower electronic states, 3 runs (162 to 166 atoms): 116 to 160 s each on 16 vCPUs (AMD EPYC, Intel Xeon).", "RPBE single point on a slab in our DFT code, with a search for lower electronic states, 3 runs (162 to 166 atoms): 88 to 153 s each on 16 vCPUs (AMD EPYC, Intel Xeon).", "rev-vdW-DF2 force constants of an adsorbate by finite differences in our DFT code (166 atoms): 2,980 s on 16 vCPUs (Intel Xeon)."]}